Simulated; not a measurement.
{"formula": "Sr2Ni3CuSi2", "space_group": "P3m1", "property": "surface energy and work function", "of": {"face": "(1 0 -1 1)", "terminations": ["Si, with Ni at 0.47 Å beneath it as cut", "Ni, with Cu at 0.54 Å beneath it as cut"]}, "method": {"name": "r²SCAN on a slab", "program": "dft", "known_error": "In our r²SCAN tests, work functions were 0.2 eV too low on average and up to 0.7 (37 faces of 16 crystals), and five elements' mean surface energies within 21% of measurement; compounds' are untested."}, "notes": ["The slab has no spin, so any moment that Ni would take up at the face is left out.", "The surface stress is rough: in our test on one face of a metal, it went from 0.8 to 1.9 N/m with the mesh and the thickness.", "The slab's two sides differ, so its energy and stress are their means, and any pair of numbers is in the order of the terminations.", "The slab is bare and stoichiometric. A learned potential (PET-OMat) chose its cut and starting positions, from which r²SCAN relaxed it, with its middle held. A reconstruction may have been missed, and no other thickness was tried."], "structure": {"cell": {"a": 4.034, "c": 10.536}, "sites": [["Sr", "1a", 0, 0, 0], ["Sr", "1b", "1/3", "2/3", 0.4933], ["Ni", "1a", 0, 0, 0.2774], ["Ni", "1a", 0, 0, 0.716], ["Ni", "1b", "1/3", "2/3", 0.211], ["Cu", "1b", "1/3", "2/3", 0.782], ["Si", "1c", "2/3", "1/3", 0.2446], ["Si", "1c", "2/3", "1/3", 0.7347]], "relaxed_in": "r²SCAN", "starting_structure": "a calculated one from the Open Quantum Materials Database", "slab": {"atoms": 32, "thickness_A": 13.3, "surface_cell": {"a": 4.03, "b": 11.28, "gamma": 79.7}}}, "values": {"mean_surface_energy_J_per_m2": 1.41, "work_function_eV": [3.96, 3.39], "mean_tensile_surface_stress_averaged_over_directions_N_per_m": 0.8, "outer_atoms_move_out_from_slab_middle_A": [{"Si": -0.2}, {"Ni": -0.21}]}, "ground_state": {"method": "r²SCAN", "program": "dft", "energy_above_hull_meV_per_atom": 8, "magnetic_order": "none"}, "notes_on_the_results": {"notes": ["The cut breaks 11.2 Sr–Ni (3.22 to 3.31 Å), 8.9 Sr–Si (3.45 to 3.51 Å), 6.7 Ni–Si (2.34 to 2.36 Å), 4.5 Cu–Si (2.38 Å), 4.5 Ni–Ni (2.43 Å), 2.2 Ni–Cu (2.43 Å) and 2.2 Sr–Cu (3.27 Å) bonds per nm², besides 2.2 Sr–Si (3.64 Å) contacts, for the two new faces together.", "Another cut of this face gives 1.39 J/m², as the mean of its two sides."]}, "run_times": {"this_property": ["The learned potential PET-OMat, first guess at the structure, which DFT may not use (8 atoms): 9 s on 4 vCPUs (AMD EPYC).", "The learned potential PET-OMat, screening and relaxations of candidate slabs, 3 runs (at most 112 atoms): from 51 s (1 face) to 3.9 min (14 faces) on 16 vCPUs, summing to 5.7 min.", "r²SCAN relaxation in a fixed cell (8 atoms, 81 k-points, cell with vacuum, 4 steps): 26 s on 4 vCPUs (Intel Xeon).", "r²SCAN relaxation in a fixed cell, 6 runs (cell with vacuum): from 27 s (16 atoms, 54 k-points, 4 steps) to 3.4 min (64 atoms, 20 k-points, 5 steps) on 16 vCPUs (AMD EPYC), summing to 10 min.", "r²SCAN single point (8 atoms, 196 k-points, cell with vacuum): 28 s on 4 vCPUs (Intel Xeon).", "r²SCAN single point, 13 runs: from 11 s (8 atoms, 1,372 k-points) to 5.8 min (64 atoms, 35 k-points, cell with vacuum) on 16 vCPUs (AMD EPYC), summing to 21 min.", "Together these used 9.8 vCPU-hours.", "These runs were for 7 cuts of its faces together."]}}